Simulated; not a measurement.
{"formula": "Pr2NiO4", "space_group": "P4_2/ncm", "property": "infrared spectrum", "method": {"name": "r²SCAN+U (U = 2.4 eV on Ni), from the harmonic vibrations at Γ and the Born charges, with those charges from Berry phases, and with the electronic permittivity in HSE06", "program": "our DFT code", "known_error": "In our tests of r²SCAN on 200 measured infrared and Raman lines of 41 crystals, half of the frequencies were within 1.6% and nine in ten within 7%, soft ones worst, but no intensity was compared with a measurement; none of those tests used our PAW files with 4f in the core or was on a magnet."}, "notes": ["In our tests HSE06's electronic permittivity was 5% below the measured one in MnO, and 7 to 25% below PBEsol+U's in four oxides.", "By symmetry, the optical modes are 5A1g + 3B1g + 5B2g + 10Eg, seen in Raman spectra alone; 7A2u + 12Eu, seen in infrared spectra alone; and 3A1u + 3A2g + 8B1u + 3B2u, seen in neither.", "Only a few kinds of bond are examined in naming a mode's motion, so it may also stretch others.", "The magnetic order has less symmetry than the atoms, and the modes are averaged over its domains, so any splitting that it causes is left out.", "The lines are at their harmonic, transverse frequencies. Stability away from Γ wasn't calculated. Intensities are areas, averaged over directions and for a mole of the formula as it's written. A relative one has the largest as 100, and is null where symmetry forbids the line. Brackets give the direction of the field that is absorbed. Only the main shares of the kinetic energy are given.", "The remaining notes are on the crystal's structure and ground state.", "Pr is calculated as trivalent, with its 4f electrons held in the core, so their moment and levels are left out. Its PAW file is pslibrary's, regenerated with an added f projector that was set by agreement with VASP.", "Pr's filled 4f level can really lie above the anions' bands, and narrow the gap greatly.", "In our tests on oxides of divalent Mn or Ni, the gap in r²SCAN with a U was mostly too narrow, by up to 1.8 eV.", "r²SCAN+U can choose the wrong magnetic order, or give one to a crystal that really has none."], "values": {"infrared_active_lines": 19, "strongest_line_cm-1": 264, "its_intensity_km_per_mol": 1193, "total_intensity_km_per_mol": 5432, "highest_polar_longitudinal_frequency_cm-1": 690, "lines": [{"frequency_cm-1": 74, "symmetry": "Eu (⊥ c)", "relative_intensity": 0, "raman_active": false, "kinetic_energy": "Pr 75%"}, {"frequency_cm-1": 81, "symmetry": "Eg", "relative_intensity": null, "raman_active": true, "kinetic_energy": "Pr 94%"}, {"frequency_cm-1": 107, "symmetry": "Eg", "relative_intensity": null, "raman_active": true, "kinetic_energy": "Pr 97%"}, {"frequency_cm-1": 114, "symmetry": "B1g", "relative_intensity": null, "raman_active": true, "kinetic_energy": "Pr 54%, O 46%"}, {"frequency_cm-1": 121, "symmetry": "Eu (⊥ c)", "relative_intensity": 0, "raman_active": false, "kinetic_energy": "Pr 90%"}, {"frequency_cm-1": 126, "symmetry": "A2g", "relative_intensity": null, "raman_active": false, "kinetic_energy": "Pr 90%"}, {"frequency_cm-1": 129, "symmetry": "A1g", "relative_intensity": null, "raman_active": true, "kinetic_energy": "Pr 98%"}, {"frequency_cm-1": 132, "symmetry": "B1u", "relative_intensity": null, "raman_active": false, "kinetic_energy": "Pr 69%, Ni 29%"}, {"frequency_cm-1": 136, "symmetry": "A1u", "relative_intensity": null, "raman_active": false, "kinetic_energy": "Pr 96%"}, {"frequency_cm-1": 139, "symmetry": "A2u (∥ c)", "relative_intensity": 0, "raman_active": false, "kinetic_energy": "Pr 68%, Ni 29%"}, {"frequency_cm-1": 140, "symmetry": "B1g", "relative_intensity": null, "raman_active": true, "kinetic_energy": "O 54%, Pr 46%"}, {"frequency_cm-1": 140, "symmetry": "B1u", "relative_intensity": null, "raman_active": false, "kinetic_energy": "Ni 66%, Pr 27%"}, {"frequency_cm-1": 141, "symmetry": "B2g", "relative_intensity": null, "raman_active": true, "kinetic_energy": "Pr 95%"}, {"frequency_cm-1": 142, "symmetry": "B2u", "relative_intensity": null, "raman_active": false, "kinetic_energy": "Pr 94%"}, {"frequency_cm-1": 158, "symmetry": "Eu (⊥ c)", "relative_intensity": 15, "raman_active": false, "kinetic_energy": "Ni 76%, O 16%"}, {"frequency_cm-1": 159, "symmetry": "B2g", "relative_intensity": null, "raman_active": true, "kinetic_energy": "Pr 89%"}, {"frequency_cm-1": 162, "symmetry": "A2u (∥ c)", "relative_intensity": 1, "raman_active": false, "kinetic_energy": "Ni 54%, Pr 42%"}, {"frequency_cm-1": 167, "symmetry": "Eg", "relative_intensity": null, "raman_active": true, "kinetic_energy": "Pr 91%"}, {"frequency_cm-1": 172, "symmetry": "B1u", "relative_intensity": null, "raman_active": false, "kinetic_energy": "Pr 90%"}, {"frequency_cm-1": 178, "symmetry": "Eu (⊥ c)", "relative_intensity": 67, "raman_active": false, "kinetic_energy": "Ni 41%, O 31%, Pr 28%"}, {"frequency_cm-1": 184, "symmetry": "Eg", "relative_intensity": null, "raman_active": true, "kinetic_energy": "O 91%"}, {"frequency_cm-1": 187, "symmetry": "Eu (⊥ c)", "relative_intensity": 8, "raman_active": false, "kinetic_energy": "Ni 60%, Pr 24%, O 15%"}, {"frequency_cm-1": 191, "symmetry": "A1g", "relative_intensity": null, "raman_active": true, "kinetic_energy": "O 66%, Pr 34%"}, {"frequency_cm-1": 217, "symmetry": "A1u", "relative_intensity": null, "raman_active": false, "kinetic_energy": "O 92%"}, {"frequency_cm-1": 218, "symmetry": "Eg", "relative_intensity": null, "raman_active": true, "kinetic_energy": "O 95%"}, {"frequency_cm-1": 234, "symmetry": "A2g", "relative_intensity": null, "raman_active": false, "kinetic_energy": "O 92%"}, {"frequency_cm-1": 237, "symmetry": "B1u", "relative_intensity": null, "raman_active": false, "kinetic_energy": "O 88%"}, {"frequency_cm-1": 240, "symmetry": "Eu (⊥ c)", "relative_intensity": 32, "raman_active": false, "kinetic_energy": "O 79%, Ni 21%"}, {"frequency_cm-1": 251, "symmetry": "A1g", "relative_intensity": null, "raman_active": true, "kinetic_energy": "Pr 63%, O 37%"}, {"frequency_cm-1": 261, "symmetry": "B2g", "relative_intensity": null, "raman_active": true, "kinetic_energy": "O 95%"}, {"frequency_cm-1": 264, "symmetry": "A2u (∥ c)", "relative_intensity": 100, "raman_active": false, "kinetic_energy": "O 70%, Ni 21%"}, {"frequency_cm-1": 280, "symmetry": "Eg", "relative_intensity": null, "raman_active": true, "kinetic_energy": "O 99%"}, {"frequency_cm-1": 283, "symmetry": "A2u (∥ c)", "relative_intensity": 46, "raman_active": false, "kinetic_energy": "O 95%"}, {"frequency_cm-1": 299, "symmetry": "Eu (⊥ c)", "relative_intensity": 4, "raman_active": false, "kinetic_energy": "O 86%"}, {"frequency_cm-1": 304, "symmetry": "B1u", "relative_intensity": null, "raman_active": false, "kinetic_energy": "O 97%"}, {"frequency_cm-1": 311, "symmetry": "B2u", "relative_intensity": null, "raman_active": false, "kinetic_energy": "O 61%, Ni 38%"}, {"frequency_cm-1": 314, "symmetry": "B1g", "relative_intensity": null, "raman_active": true, "kinetic_energy": "O 100%"}, {"frequency_cm-1": 324, "symmetry": "A2u (∥ c)", "relative_intensity": 13, "raman_active": false, "kinetic_energy": "O 57%, Ni 42%"}, {"frequency_cm-1": 326, "symmetry": "A1g", "relative_intensity": null, "raman_active": true, "kinetic_energy": "O 95%"}, {"frequency_cm-1": 340, "symmetry": "B1u", "relative_intensity": null, "raman_active": false, "kinetic_energy": "Ni 82%"}, {"frequency_cm-1": 350, "symmetry": "A2g", "relative_intensity": null, "raman_active": false, "kinetic_energy": "O 98%"}, {"frequency_cm-1": 350, "symmetry": "Eu (⊥ c)", "relative_intensity": 52, "raman_active": false, "kinetic_energy": "O 86%"}, {"frequency_cm-1": 354, "symmetry": "A1u", "relative_intensity": null, "raman_active": false, "kinetic_energy": "Ni 91%"}, {"frequency_cm-1": 360, "symmetry": "B2g", "relative_intensity": null, "raman_active": true, "kinetic_energy": "O 98%"}, {"frequency_cm-1": 367, "symmetry": "B2u", "relative_intensity": null, "raman_active": false, "kinetic_energy": "Ni 60%, O 34%"}, {"frequency_cm-1": 370, "symmetry": "A2u (∥ c)", "relative_intensity": 6, "raman_active": false, "kinetic_energy": "O 58%, Ni 37%"}, {"frequency_cm-1": 372, "symmetry": "Eu (⊥ c)", "relative_intensity": 47, "raman_active": false, "kinetic_energy": "O 88%"}, {"frequency_cm-1": 394, "symmetry": "Eg", "relative_intensity": null, "raman_active": true, "kinetic_energy": "O 97%", "motion": "stretches Ni–O"}, {"frequency_cm-1": 432, "symmetry": "Eu (⊥ c)", "relative_intensity": 5, "raman_active": false, "kinetic_energy": "O 98%", "motion": "stretches Ni–O"}, {"frequency_cm-1": 443, "symmetry": "B1u", "relative_intensity": null, "raman_active": false, "kinetic_energy": "O 99%", "motion": "stretches Ni–O"}, {"frequency_cm-1": 460, "symmetry": "A1g", "relative_intensity": null, "raman_active": true, "kinetic_energy": "O 100%", "motion": "stretches Ni–O"}, {"frequency_cm-1": 475, "symmetry": "B1u", "relative_intensity": null, "raman_active": false, "kinetic_energy": "O 86%"}, {"frequency_cm-1": 502, "symmetry": "Eg", "relative_intensity": null, "raman_active": true, "kinetic_energy": "O 100%"}, {"frequency_cm-1": 507, "symmetry": "A2u (∥ c)", "relative_intensity": 17, "raman_active": false, "kinetic_energy": "O 98%"}, {"frequency_cm-1": 531, "symmetry": "Eg", "relative_intensity": null, "raman_active": true, "kinetic_energy": "O 100%", "motion": "stretches Ni–O"}, {"frequency_cm-1": 589, "symmetry": "B2g", "relative_intensity": null, "raman_active": true, "kinetic_energy": "O 91%", "motion": "stretches Ni–O"}, {"frequency_cm-1": 624, "symmetry": "Eu (⊥ c)", "relative_intensity": 21, "raman_active": false, "kinetic_energy": "O 86%", "motion": "stretches Ni–O"}, {"frequency_cm-1": 661, "symmetry": "Eu (⊥ c)", "relative_intensity": 22, "raman_active": false, "kinetic_energy": "O 85%", "motion": "stretches Ni–O"}, {"frequency_cm-1": 704, "symmetry": "Eg", "relative_intensity": null, "raman_active": true, "kinetic_energy": "O 100%", "motion": "stretches Ni–O"}]}, "structure": {"origin_choice": 2, "cell": {"a": 5.518, "c": 12.312}, "sites": [["Pr", "8i", 0.0125, 0.0125, 0.1361], ["Ni", "4c", 0, 0, 0.5], ["O", "4a", 0.75, 0.25, 0], ["O", "4e", 0.25, 0.25, 0.4781], ["O", "8i", 0.0426, 0.0426, 0.6776]], "relaxed_in": "r²SCAN+U (U = 2.4 eV on Ni)", "starting_structure": "a measured one from the Crystallography Open Database"}, "ground_state": {"method": "r²SCAN+U", "program": "our DFT code", "energy_above_hull_meV_per_atom": 10, "magnetic_order_without_4f_moments": "antiferromagnetic"}, "notes_on_the_results": {"notes": ["The Born charges, as means over directions and each element's atoms, are 4.04 for Pr, 1.81 for Ni and −2.47 for O. A line's dipole needn't follow from the mean Born charges, since their principal values run from −3.28 to −2.07 for O."]}, "run_times": {"this_property": ["Our DFT code, r²SCAN+U finite-difference Γ-point phonons with their ground state (28 atoms, 75 k-points, spin-polarised): 60 min on 16 vCPUs (Intel Xeon).", "Our DFT code, r²SCAN+U single point with Berry-phase polarisation, 22 runs (28 atoms, 108 k-points, spin-polarised): 37 s to 4.1 min each on 16 vCPUs, summing to 39 min.", "Our DFT code, HSE06 single point (28 atoms, 16 k-points, spin-polarised): 6.7 min on 16 vCPUs (Intel Xeon).", "Our DFT code, HSE06 DFPT permittivity and Born charges with their ground state (28 atoms, 16 k-points, spin-polarised): 19 min on 32 vCPUs (Intel Xeon).", "Together these used 38 vCPU-hours."]}}